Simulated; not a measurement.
{"formula": "Zr6RuSe2", "space_group": "P-62m", "property": "plasma frequency and Fermi velocity", "method": {"name": "r²SCAN", "program": "The DFT code and BoltzTraP2 26.3.1", "known_error": "In our tests on 28 metals, its plasma frequencies missed the measured ones by 13% in the median and were mostly too high, most of all in the magnets Fe and FeSn, at 1.7 and 2.6 times the measured."}, "notes": ["BoltzTraP2 interpolated the bands from 266 irreducible k-points. The sums over the Fermi surface are at 300 K, without spin–orbit coupling. The plasma frequency is Drude's, unscreened. All electrons are taken to have one mean free path λ, which isn't calculated. Correlations that make electrons heavier are left out."], "values": {"plasma_frequency_eV": 3.5, "rms_fermi_velocity_1e5_m_per_s": 3.68, "resistivity_times_mean_free_path_1e-16_ohm_m2": 15.9, "lowest_plasma_frequency_eV": 2.28, "highest_plasma_frequency_eV": 5.13, "resistivity_times_mean_free_path_along_best_axis_1e-16_ohm_m2": 7.68, "resistivity_times_mean_free_path_along_worst_axis_1e-16_ohm_m2": 34.0}, "structure": {"cell": {"a": 7.613, "c": 3.57}, "sites": [["Zr", "3f", 0.4152, 0, 0], ["Zr", "3g", 0.7457, 0, 0.5], ["Ru", "1a", 0, 0, 0], ["Se", "2d", "1/3", "2/3", 0.5]], "relaxed_in": "r²SCAN", "starting_structure": "a calculated one from the Alexandria database"}, "ground_state": {"method": "r²SCAN", "program": "dft", "energy_above_hull_meV_per_atom": 64, "magnetic_order": "none"}, "notes_on_the_results": {"notes": ["The plasma frequency is 2.28 eV in the ab plane and 5.13 along c, with a root mean square of 3.50. On their own k-mesh, these sums have 0.69 states per eV and atom at the Fermi level.", "The resistivity times λ is 34.0 × 10⁻¹⁶ Ω m² in the ab plane and 7.68 along c, with a harmonic mean of 15.9."]}, "run_times": {"this_property": ["r²SCAN single point with band energies, 2 runs (9 atoms, 275 k-points): 18 s (bands at 49 k-points) and 28 s (bands at 120 k-points) on 4 vCPUs (AMD EPYC).", "r²SCAN single point with band energies, 3 runs (9 atoms, 275 k-points): from 13 s (bands at 266 k-points) to 23 s (bands at 320 k-points) on 16 vCPUs (AMD EPYC), summing to 55 s.", "BoltzTraP2, band interpolation and Boltzmann transport, 3 runs (9 atoms): from 3 s (6 bands, 49 irreducible k-points) to 4 s (7 bands, 266 irreducible k-points) on 4 vCPUs (AMD EPYC), summing to 10 s.", "Together these used 18 vCPU-minutes."]}}